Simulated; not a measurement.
{"formula": "ZrVTe4", "space_group": "C2/m", "property": "orbital make-up of the electronic states", "method": {"name": "r²SCAN+rVV10, with Löwdin's projections of the states", "program": "our DFT code", "known_error": "In our tests on 61 crystals, our DFT code and VASP agreed within 0.05 eV on a centre and 1 point on a share nine times in ten, but another choice of orbitals often changes a share by 10 to 60% of itself, and typically moves a centre by 0.1 eV, or by 0.3 for an early metal's d and 0.7 for a metal's p."}, "notes": ["Our DFT code projects the states on free atoms' orbitals, made orthogonal by Löwdin's method, and our own script averages over energy, so counts and shares are approximate.", "A shell's centre is the mean energy of the middle 80% of its filled states, over all its element's atoms, and its marks are the means around their 10% and 90% points. Its count includes its share of the bonds, so a formally empty shell has one too.", "Energies are from the Fermi level, and states are counted down to −17 eV. A shell may have gaps between its marks, so its centre is a mean and needn't be a level. Weight in a distant band can pull a mark far out, and the centre too.", "Densities of states are of both spins, and are converged to about 5%, except beside narrow peaks and in dips. Those at the Fermi level are averaged over about 0.1 eV, so beside a steep edge they take in its tail.", "The rest of the states lies in shells that aren't named, such as most elements' outer s, or in no orbital, as between the atoms. Most metals' empty p shells aren't projected on, so their neighbours' counts and shares take in part of that weight.", "These states are calculated without spin–orbit coupling, which would split Te 5p.", "The remaining notes are on the crystal's structure and ground state.", "r²SCAN+rVV10 can give a metal moments that are too large, or that the real one lacks, and can choose the wrong order."], "caution": "The crystal's structure or ground state is in some doubt; see the notes after the results.", "structure": {"cell": {"a": 14.962, "b": 3.826, "c": 6.663, "beta": 116.46}, "sites": [["Zr", "2a", 0, 0, 0], ["V", "2d", 0, 0.5, 0.5], ["Te", "4i", 0.1275, 0, 0.7806], ["Te", "4i", 0.3672, 0, 0.691]], "relaxed_in": "r²SCAN+rVV10", "starting_structure": "a calculated one from the Alexandria database"}, "values": {"filled_shells": {"Zr 4d": {"electrons_per_atom": 2.9, "centre_eV": null, "lower_mark_eV": null, "upper_mark_eV": -0.9}, "V 3d": {"electrons_per_atom": 3.8, "centre_eV": -1.68, "lower_mark_eV": -3.8, "upper_mark_eV": -0.4}, "Te 5s": {"electrons_per_atom": 1.8, "centre_eV": -10.97, "lower_mark_eV": -11.8, "upper_mark_eV": -8.2}, "Te 5p": {"electrons_per_atom": 4.3, "centre_eV": -2.58, "lower_mark_eV": -4.3, "upper_mark_eV": -0.9}}, "states_at_the_fermi_level_per_eV_per_atom": 0.41, "mean_states_per_eV_per_atom_in_ranges_from_the_fermi_level": {"−1.5 to 0 eV": 0.7, "−0.3 to 0 eV": 0.38, "0 to 0.3 eV": 0.61, "0 to 1.5 eV": 0.47}, "shares_at_the_fermi_level_percent": {"Te 5p": 48, "V 3d": 40, "Zr 4d": 8, "Te 5s": 1, "the rest": 2}, "states_at_the_fermi_level_per_eV_per_atom_of_its_element": {"Zr 4d": 0.21, "V 3d": 0.99, "Te 5s": 0.006, "Te 5p": 0.3}}, "ground_state": {"method": "r²SCAN+rVV10", "program": "our DFT code", "energy_above_hull_meV_per_atom": 80, "magnetic_order": "antiferromagnetic", "kind_of_order_is_decided_in_this_method": false}, "notes_on_the_results": {"notes": ["Part of Zr 4d lies far down, among the s bands, which pull its lower mark down to −7.6 eV, and can pull its centre too, which comes out at −2.59 eV, so neither is given as a value.", "Within 1.5 eV of the Fermi level the density of states, per eV and atom and averaged over about 0.1 eV, is highest (1.10) at the lower end of that range. Within 1.5 eV of the Fermi level it is lowest (0.22) at +0.65 eV.", "The remaining notes are on the crystal's structure and ground state.", "The magnetic order is undecided, since the lowest states are too close to rank with confidence."]}, "run_times": {"this_property": ["Our DFT code, r²SCAN+rVV10 single point with density of states (24 atoms, 162 k-points, 510-point k-mesh for the density of states, spin-polarised): 5.3 min on 16 vCPUs (AMD EPYC)."]}}